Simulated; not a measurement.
{"formula": "Ba3In5", "space_group": "Cmcm", "property": "orbital make-up of the electronic states", "method": {"name": "r²SCAN, with Löwdin's projections of the states", "program": "our DFT code", "known_error": "In our tests on 61 crystals, our DFT code and VASP agreed within 0.05 eV on a centre and 1 point on a share nine times in ten, but another choice of orbitals often changes a share by 10 to 60% of itself, and typically moves a centre by 0.1 eV, or by 0.3 for an early metal's d and 0.7 for a metal's p."}, "notes": ["Our DFT code projects the states on free atoms' orbitals, made orthogonal by Löwdin's method, and our own script averages over energy, so counts and shares are approximate.", "A shell's centre is the mean energy of the middle 80% of its filled states, over all its element's atoms, and its marks are the means around their 10% and 90% points. Its count includes its share of the bonds, so a formally empty shell has one too.", "Energies are from the Fermi level, and states are counted down to −17 eV. A shell may have gaps between its marks, so its centre is a mean and needn't be a level. Weight in a distant band can pull a mark far out, and the centre too.", "Densities of states are of both spins, and are converged to about 5%, except beside narrow peaks and in dips. Those at the Fermi level are averaged over about 0.1 eV, so beside a steep edge they take in its tail.", "The rest of the states lies in shells that aren't named, such as most elements' outer s, or in no orbital, as between the atoms. Most metals' empty p shells aren't projected on, so their neighbours' counts and shares take in part of that weight.", "The empty d shell of Ba is projected on for the shares, and not for the counts.", "The d shell of Ba is wide enough to take in part of the neighbours' states, so its weight at the Fermi level can be too high.", "These states are calculated without spin–orbit coupling, which would split Ba 5p and In 5p."], "structure": {"cell": {"a": 5.172, "b": 12.434, "c": 17.322}, "sites": [["Ba", "4c", 0, 0.1256, 0.25], ["Ba", "8f", 0, 0.409, 0.1071], ["In", "4c", 0, 0.8312, 0.25], ["In", "8f", 0, 0.1186, 0.0321], ["In", "8f", 0, 0.2929, 0.5984]], "relaxed_in": "r²SCAN", "starting_structure": "a calculated one, made by putting other elements into a structure from the Materials Project or the Crystallography Open Database and relaxing it with the learned potential PET-OMat"}, "values": {"filled_shells": {"Ba 5p": {"electrons_per_atom": 6.0, "centre_eV": -14.01, "lower_mark_eV": -14.3, "upper_mark_eV": -13.8}, "In 5s": {"electrons_per_atom": 1.3, "centre_eV": -5.27, "lower_mark_eV": -7.2, "upper_mark_eV": -2.6}, "In 5p": {"electrons_per_atom": 2.5, "centre_eV": -1.83, "lower_mark_eV": -6.7, "upper_mark_eV": -0.3}}, "states_at_the_fermi_level_per_eV_per_atom": 0.38, "mean_states_per_eV_per_atom_in_ranges_from_the_fermi_level": {"−1.5 to 0 eV": 0.73, "−0.3 to 0 eV": 0.56, "0 to 0.3 eV": 0.29, "0 to 1.5 eV": 0.58}, "shares_at_the_fermi_level_percent": {"In 5p": 54, "Ba 5d": 38, "In 5s": 4, "the rest": 4}, "states_at_the_fermi_level_per_eV_per_atom_of_its_element": {"Ba 5d": 0.38, "In 5s": 0.022, "In 5p": 0.33}}, "ground_state": {"method": "r²SCAN", "program": "our DFT code", "energy_above_hull_meV_per_atom": 3, "magnetic_order": "none"}, "notes_on_the_results": {"notes": ["Within 1.5 eV of the Fermi level the density of states, per eV and atom and averaged over about 0.1 eV, is highest (1.08) at +1.00 eV. Within 1.5 eV of the Fermi level it is lowest (0.17) at +0.45 eV."]}, "run_times": {"this_property": ["Our DFT code, r²SCAN single point with density of states, 2 runs (16 atoms, 192 k-points, 784-point k-mesh for the density of states): 80 to 93 s each on 16 vCPUs (AMD EPYC).", "Of these, the runs added for the analysis of the shells (methods run: r²SCAN) used 25 vCPU-minutes.", "Of these, the runs added for the analysis of the Fermi level (methods run: r²SCAN) used 21 vCPU-minutes.", "A calculation may also rest on runs that weren't added for it."]}}